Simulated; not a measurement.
{"property": "hyperfine couplings of a paramagnetic defect, as ESR and ENDOR would see them", "host": "β-Si₃N₄", "formula": "Si3N4", "defect": "an interstitial C", "symbol": "C_i", "charge": 0, "spin_S": "1", "method": "Every coupling is calculated by DFT, and not measured, in the plane-wave PAW program VASP 6.6.1 (a patched build), with the tensors as in Szász, Hornos, Marsman and Gali (Phys. Rev. B 88, 075202). Each is under its method's name: the screened hybrid HSE06; DD-PBE0, an unscreened hybrid with a share of 1/ε∞ = 0.248 of exact exchange (with ε∞ from r²SCAN in our DFT code); the meta-GGA r²SCAN; or the GGA PBEsol. With less exact exchange a trapped carrier tends to spread further. The cell has 168 sites, on r²SCAN's lattice from our DFT code, with the Γ point alone, a cutoff of 400 eV and the PAW files C, N and Si_GW. The starting structure and the spin came from an earlier search over sites, shapes and spins, in r²SCAN and HSE06 in our DFT code. HSE06 relaxed it at that spin, aiming at forces under 0.05 eV/Å. Each method was then made self-consistent at that one structure and spin, from HSE06's orbitals. The contact term includes VASP's perturbative term for the core's polarisation at C and N, which VASP finds with a GGA's potential in every method. It leaves out the frozen core's polarisation at Si. The calculation is scalar-relativistic, with no spin–orbit coupling, and so has no g shift and no orbital term. It has no vibrations either. Nuclear spins, moments and abundances are from EasySpin's table, after Stone (IAEA INDC(NDS)-0658 and 0650).", "lab_check": "For nuclei other than transition-metal guests' own, the method passed its check against 73 measured couplings of 45 centres: HSE06's median error in a coupling's size was 7%, with 65 within 30%. DD-PBE0's was 7%, r²SCAN's 10% and PBEsol's 19%. HSE06's median error in 16 measured quadrupole couplings' sizes was 8%, and 58 of 71 centres had the point group of their source's model. Signs weren't checked, and many of the measured values were read from abstracts or from others' tables. Another 8 measured centres have no finished calculation.", "known_error": "In tests in HSE06 on a few centres, the largest coupling of the atom with the most spin changed by up to 7% in a cell twice as large (5 centres, in SiC, AlN, Si₃N₄ and HfO₂), by up to 3% with a higher cutoff and finer grids (9 centres), and by under 1% when relaxed further (10). In the first two of those tests, weaker couplings changed by up to 11% and 6%. All of those were at the Γ point. For five more centres in smaller cells of InGaZnO₄, In₂O₃ and ZnO, three of them at a mean-value point, the higher cutoff and finer grids changed none by over 4%. In narrower gaps the spin reaches further, and the errors are larger: for Se⁺ in Si, in PBEsol, 512 sites on a mesh changed the nearest Si's coupling by about 20%, and a weaker one by over a factor of two. Each PAW file was tested on a few small radicals or free ions, against all-electron X2C in PySCF in the same functional, with the coupling's operator by our own code. Each isotope below has VASP's error in a for the worst test with s-like spin, and for the worst with pure p or d spin, whose a comes from polarisation alone, where there was such a test. Those errors are percentages of the all-electron HSE06 value, and a positive one lies on the side away from zero. With p or d spin, much of r²SCAN's and PBEsol's difference from HSE06 in a is this error in the core's treatment, so b and the atoms' spins compare the functionals more fairly. The field gradients weren't tested in that way. Quadrupole couplings of B, Zn, Ga, Ge and In may be somewhat off. Searching 47 defects again, with three times the random moves, found a state that was over 0.1 eV lower at 5 of their 154 stable charges (3%), all in oxides.", "definitions": "Couplings are for H = S·A·I, with the state's whole spin S, and include the sign of the isotope's magnetic moment. The isotropic part a is the contact term. The axial part b is half of the dipolar principal value of largest size, so an axial tensor has a + 2b along its axis and a − b across it. At g = 2, 28.0 MHz splits a line by 1 mT. Vzz is the electric field gradient's principal value of largest size, and η is |Vxx − Vyy|/|Vzz|. In the methods other than HSE06, b and Vzz are from the principal values whose axes lie nearest to HSE06's. An atom's spin is the net spin, in electrons, of all the space that is nearer to it than to any other atom, so a vacancy's is shared among its neighbours. The parts by angular momentum are those within its PAW sphere, which misses much of a diffuse orbital and can take in some of a neighbour's. Places are in Å from the defect's middle. They and the axes are in the Cartesian frame of the primitive cell below. A small v is a vacancy.", "notes": ["Another state, with S = 0, was relaxed too, and in HSE06 lies 0.25 eV above this one."], "structure_in_HSE06": {"in_words": "One C lies 0.30 Å from a 3-fold site of N, with 1 N at 1.40 Å and 3 Si at 1.86 Å. One N lies between the sites, with 1 C at 1.40 Å, 4 Si at 2.35 to 2.62 Å and 6 N at 2.64 to 2.90 Å. Those two atoms are 1.40 Å apart.", "atoms_as_element_x_y_z_spin": ["C -0.70 0.04 0.00 0.11", "N 0.70 -0.04 0.00 1.50", "Si -1.02 1.06 -1.52 0.06", "Si -1.02 1.06 1.53 0.06", "Si -0.83 -1.82 0.00 0.05"]}, "spin_on_all_atoms_by_element": {"HSE06": {"C": 0.11, "N": 1.7, "Si": 0.19}, "DD-PBE0": {"C": 0.11, "N": 1.7, "Si": 0.19}, "r²SCAN": {"C": 0.11, "N": 1.69, "Si": 0.2}, "PBEsol": {"C": 0.14, "N": 1.64, "Si": 0.22}}, "isotopes": {"¹⁴N": {"I": "1", "γ/2π_MHz/T": 3.078, "Q_barn": 0.02044, "natural_abundance_percent": 99.632, "tests_on_radicals": {"with s-like spin": {"all_electron_a_in_HSE06_MHz": 127, "VASP's_error_percent": {"HSE06": 2, "r²SCAN": 13, "PBEsol": 5}}, "with pure p spin": {"all_electron_a_in_HSE06_MHz": 26.2, "VASP's_error_percent": {"HSE06": 6, "r²SCAN": 67, "PBEsol": 22}}, "VASP's_error_in_b_in_HSE06_percent": 3}}, "¹³C": {"I": "1/2", "γ/2π_MHz/T": 10.708, "natural_abundance_percent": 1.07, "tests_on_radicals": {"with s-like spin": {"all_electron_a_in_HSE06_MHz": 288, "VASP's_error_percent": {"HSE06": 1, "r²SCAN": 9, "PBEsol": 5}}, "with pure p spin": {"all_electron_a_in_HSE06_MHz": 83.2, "VASP's_error_percent": {"HSE06": 5, "r²SCAN": 40, "PBEsol": 19}}, "VASP's_error_in_b_in_HSE06_percent": 3}}, "²⁹Si": {"I": "1/2", "γ/2π_MHz/T": -8.465, "natural_abundance_percent": 4.6832, "tests_on_radicals": {"with s-like spin": {"all_electron_a_in_HSE06_MHz": -416, "VASP's_error_percent": {"HSE06": 1, "r²SCAN": -5, "PBEsol": 2}}, "with pure p spin": {"all_electron_a_in_HSE06_MHz": -145, "VASP's_error_percent": {"HSE06": 3, "r²SCAN": -15, "PBEsol": 8}}, "VASP's_error_in_b_in_HSE06_percent": -1}}}, "about_the_shells": "No symmetry was imposed on the runs. The approximate point group has those of the crystal's operations that keep the nearby atoms within 0.07 Å (0.2 Å in a flexible network, if its bonds match), and the main spins and their couplings within 15%, in HSE06 or on a mesh if one was run. Spins and tensors are averaged over it, since the supercell and its k-point often have less symmetry than the defect. Where they split like nuclei by more than that, the group found is too low. A shell is the nuclei of one element that lie about as far from the defect's middle and whose principal values match within about 5% of the largest, by symmetry or by chance. Its values are their mean, and its place, neighbours and axis are those of one of them. Only the defect's own atoms, those with the most spin and the most strongly coupled are given, and none that lies nearly as close to the defect's image in the next cell. The values are for one frozen structure, whose spin can be gathered on fewer atoms than ESR finds. A real centre that hops or tunnels between like distortions shows their average, and one on another of the host's sites may differ.", "approximate_point_group": "Cs", "shells": [{"nucleus": "¹⁴N", "count": 1, "role": "the defect's own and the one with the most spin in HSE06", "place_Å": "0.70 -0.04 0.00", "neighbours": "1 C at 1.40 Å", "spin_on_each_atom": {"HSE06": 1.504, "DD-PBE0": 1.505, "r²SCAN": 1.482, "PBEsol": 1.383}, "spin_in_its_sphere_in_HSE06": {"s": 0.032, "p": 1.032}, "isotropic_a_MHz": {"HSE06": 17.5, "DD-PBE0": 17.3, "r²SCAN": 39.2, "PBEsol": 12.2}, "core's_part_of_a_in_HSE06_MHz": -40.2, "axial_b_MHz": {"HSE06": -20.4, "DD-PBE0": -20.4, "r²SCAN": -20.4, "PBEsol": -18.3}, "principal_values_in_HSE06_MHz": [38.9, 37.0, -23.3], "axis_of_b_in_HSE06": "1.00 -0.06 0.00", "quadrupole_coupling_eQVzz/h_MHz": {"HSE06": -1.82, "DD-PBE0": -1.82, "r²SCAN": -1.62, "PBEsol": -1.54}, "η_in_HSE06": 0.24}, {"nucleus": "¹³C", "count": 1, "role": "the defect's own", "place_Å": "-0.70 0.04 0.00", "from_the_nearest_atom_with_the_most_spin_Å": 1.4, "neighbours": "1 N at 1.40 Å and 3 Si at 1.86 Å", "spin_on_each_atom": {"HSE06": 0.112, "DD-PBE0": 0.112, "r²SCAN": 0.108, "PBEsol": 0.138}, "spin_in_its_sphere_in_HSE06": {"s": -0.005, "p": 0.019}, "isotropic_a_MHz": {"HSE06": -20.0, "DD-PBE0": -20.0, "r²SCAN": -16.0, "PBEsol": -16.1}, "core's_part_of_a_in_HSE06_MHz": -2.97, "axial_b_MHz": {"HSE06": -0.53, "DD-PBE0": -0.52, "r²SCAN": -0.8, "PBEsol": -1.02}, "principal_values_in_HSE06_MHz": [-21.0, -19.6, -19.3], "axis_of_b_in_HSE06": "0.99 -0.16 0.00"}, {"nucleus": "²⁹Si", "count": 2, "place_Å": "-1.02 1.06 1.53", "from_the_nearest_atom_with_the_most_spin_Å": 2.55, "neighbours": "3 N at 1.72 to 1.73 Å and 1 C at 1.86 Å", "spin_on_each_atom": {"HSE06": 0.058, "DD-PBE0": 0.058, "r²SCAN": 0.06, "PBEsol": 0.062}, "spin_in_its_sphere_in_HSE06": {"s": 0.017, "p": 0.026, "d": 0.004}, "isotropic_a_MHz": {"HSE06": -79.3, "DD-PBE0": -79.4, "r²SCAN": -83.3, "PBEsol": -82.8}, "axial_b_MHz": {"HSE06": -4.88, "DD-PBE0": -4.89, "r²SCAN": -4.94, "PBEsol": -4.92}, "principal_values_in_HSE06_MHz": [-89.0, -74.8, -74.0], "axis_of_b_in_HSE06": "-0.08 0.54 0.84"}, {"nucleus": "²⁹Si", "count": 1, "place_Å": "-0.83 -1.82 0.00", "from_the_nearest_atom_with_the_most_spin_Å": 2.35, "neighbours": "3 N at 1.71 to 1.74 Å and 1 C at 1.86 Å", "spin_on_each_atom": {"HSE06": 0.054, "DD-PBE0": 0.054, "r²SCAN": 0.055, "PBEsol": 0.06}, "spin_in_its_sphere_in_HSE06": {"s": 0.009, "p": 0.018, "d": 0.009}, "isotropic_a_MHz": {"HSE06": -41.8, "DD-PBE0": -41.9, "r²SCAN": -44.2, "PBEsol": -41.5}, "axial_b_MHz": {"HSE06": -3.68, "DD-PBE0": -3.69, "r²SCAN": -3.8, "PBEsol": -3.8}, "principal_values_in_HSE06_MHz": [-49.2, -38.5, -37.8], "axis_of_b_in_HSE06": "-0.27 0.96 0.00"}, {"nucleus": "²⁹Si", "count": 1, "place_Å": "-2.64 -4.10 0.00", "from_the_nearest_atom_with_the_most_spin_Å": 5.25, "neighbours": "4 N at 1.73 to 1.74 Å", "spin_on_each_atom": {"HSE06": 0.003, "DD-PBE0": 0.003, "r²SCAN": 0.003, "PBEsol": 0.003}, "spin_in_its_sphere_in_HSE06": {"s": 0.001, "p": 0.001}, "isotropic_a_MHz": {"HSE06": -4.12, "DD-PBE0": -4.12, "r²SCAN": -4.71, "PBEsol": -5.31}, "axial_b_MHz": {"HSE06": -0.32, "DD-PBE0": -0.32, "r²SCAN": -0.34, "PBEsol": -0.35}, "principal_values_in_HSE06_MHz": [-4.76, -3.86, -3.73], "axis_of_b_in_HSE06": "0.11 0.99 0.00"}, {"nucleus": "²⁹Si", "count": 2, "place_Å": "1.61 -2.85 -1.46", "from_the_nearest_atom_with_the_most_spin_Å": 3.3, "neighbours": "4 N at 1.72 to 1.74 Å", "spin_on_each_atom": {"HSE06": 0.001, "DD-PBE0": 0.001, "r²SCAN": 0.001, "PBEsol": 0.002}, "spin_in_its_sphere_in_HSE06": {"s": 0.001, "p": 0.001}, "isotropic_a_MHz": {"HSE06": -3.08, "DD-PBE0": -3.09, "r²SCAN": -3.33, "PBEsol": -3.81}, "axial_b_MHz": {"HSE06": -0.47, "DD-PBE0": -0.47, "r²SCAN": -0.48, "PBEsol": -0.48}, "principal_values_in_HSE06_MHz": [-4.02, -2.67, -2.56], "axis_of_b_in_HSE06": "-0.50 0.78 0.37"}, {"nucleus": "¹⁴N", "count": 1, "place_Å": "-2.45 -2.38 0.00", "from_the_nearest_atom_with_the_most_spin_Å": 3.92, "neighbours": "3 Si at 1.71 to 1.73 Å", "spin_on_each_atom": {"HSE06": 0.015, "DD-PBE0": 0.015, "r²SCAN": 0.016, "PBEsol": 0.017}, "spin_in_its_sphere_in_HSE06": {"s": 0.002, "p": 0.009}, "isotropic_a_MHz": {"HSE06": 2.48, "DD-PBE0": 2.48, "r²SCAN": 2.79, "PBEsol": 2.48}, "core's_part_of_a_in_HSE06_MHz": -0.3, "axial_b_MHz": {"HSE06": 0.44, "DD-PBE0": 0.44, "r²SCAN": 0.47, "PBEsol": 0.48}, "principal_values_in_HSE06_MHz": [3.36, 2.05, 2.02], "axis_of_b_in_HSE06": "0.68 0.73 0.00", "quadrupole_coupling_eQVzz/h_MHz": {"HSE06": -2.37, "DD-PBE0": -2.38, "r²SCAN": -2.35, "PBEsol": -2.2}, "η_in_HSE06": 0.07}, {"nucleus": "¹⁴N", "count": 2, "place_Å": "-2.42 2.06 1.46", "from_the_nearest_atom_with_the_most_spin_Å": 4.03, "neighbours": "3 Si at 1.72 to 1.74 Å", "spin_on_each_atom": {"HSE06": 0.014, "DD-PBE0": 0.014, "r²SCAN": 0.015, "PBEsol": 0.018}, "spin_in_its_sphere_in_HSE06": {"s": 0.001, "p": 0.009}, "isotropic_a_MHz": {"HSE06": 1.2, "DD-PBE0": 1.2, "r²SCAN": 1.45, "PBEsol": 1.12}, "core's_part_of_a_in_HSE06_MHz": -0.34, "axial_b_MHz": {"HSE06": 0.44, "DD-PBE0": 0.44, "r²SCAN": 0.48, "PBEsol": 0.53}, "principal_values_in_HSE06_MHz": [2.08, 0.78, 0.73], "axis_of_b_in_HSE06": "-0.49 0.56 0.67", "quadrupole_coupling_eQVzz/h_MHz": {"HSE06": -2.3, "DD-PBE0": -2.31, "r²SCAN": -2.26, "PBEsol": -2.1}, "η_in_HSE06": 0.06}], "zero_field_splitting": {"about": "It's for H = D(Sz² − S(S+1)/3) + E(Sx² − Sy²), and has only the electrons' magnetic dipole interaction, in one spin-polarised determinant. That leaves out spin–orbit coupling, which matters beside heavier atoms, or where two spins share one atom or a diatomic. It isn't corrected for spin contamination, which can change it by tens of per cent. A D or an E under about 150 MHz can be wholly the supercell's, and where E is near D/3, D's sign means little. Unless symmetry makes it zero, a small E beside a large D is rough, and is given only as a bound. It missed its check against 8 measured centres in diamond, SiC and h-BN: HSE06's median error in D's size was 42%, with 6 too large, and PBEsol's was 23%.", "D_MHz": {"HSE06": 41901, "DD-PBE0": 41963, "r²SCAN": 42732, "PBEsol": 33670}, "size_of_E_MHz": {"HSE06": "under 410", "DD-PBE0": "under 410", "r²SCAN": "under 440", "PBEsol": "under 330"}, "axis_in_HSE06": "1.00 -0.06 0.00"}, "agreement_between_methods": {"about": "Each is against HSE06. The overlap is 1 − Σ|s − s′|/Σ(|s| + |s′|) over all atoms, and is 1 where their spins are the same. The counts and the mean are over the shells above that have a principal value of 5 MHz or more in HSE06, and the mean is of the changes' sizes, in the principal value whose axis lies nearest to that of HSE06's largest. DD-PBE0 has nearly HSE06's share of exact exchange in this host, so their agreement is little test.", "DD-PBE0": {"overlap_of_the_atoms'_spins": 1.0, "shells_with_the_same_sign_of_a": "4 of 4", "same_strongest_shell": true, "mean_change_in_the_largest_principal_value_percent": 0}, "r²SCAN": {"overlap_of_the_atoms'_spins": 0.99, "shells_with_the_same_sign_of_a": "4 of 4", "same_strongest_shell": true, "mean_change_in_the_largest_principal_value_percent": 20}, "PBEsol": {"overlap_of_the_atoms'_spins": 0.94, "shells_with_the_same_sign_of_a": "4 of 4", "same_strongest_shell": true, "mean_change_in_the_largest_principal_value_percent": 9}}, "host_crystal": {"space_group": "P6_3/m", "primitive_cell_Å": ["0.0000 0.0000 -2.9061", "3.8027 -6.5865 0.0000", "-7.6055 0.0000 0.0000"], "supercell_matrix": [[0, 2, 1], [0, 1, -1], [-4, -1, 0]], "nearest_image_Å": 13.2}, "run_times": ["a rough start in PBEsol or PBEsol+U, an HSE06 relaxation, and the couplings in HSE06 and then in the three other methods, in VASP (169 atoms): 2,631 s on 16 vCPUs (Intel Xeon).", "a rough start in PBEsol or PBEsol+U and an HSE06 relaxation of the other state, in VASP (169 atoms): 1,535 s on 16 vCPUs (Intel Xeon)."]}